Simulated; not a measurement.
{"formula": "Y2ZrPd9", "space_group": "P4/mmm", "property": "optical response and colour of a metal", "method": {"name": "r²SCAN", "program": "dft", "known_error": "In our tests on 21 metals, its reflectance near 633 nm missed the measured one by 4 percentage points in the median, but by 19 to 28 in copper, TiN and AuAl₂, and in an earlier test by 38 in VN."}, "notes": ["The spectrum is that of independent particles, without local fields or spin–orbit coupling. The free electrons' damping isn't calculated, but taken as 0.1 eV. The transitions between bands are smeared by 0.1 eV, and their lifetimes, which would smooth peaks and dips, are left out.", "A reflectance is a flat surface's at normal incidence, and the colour is that of its mirror reflection in daylight. They and ε are means over polarisations. The film is free-standing and has that mean ε, and the sunlight is AM1.5G. The sphere is far smaller than the wavelength, and a value for a range is a mean over photon energy.", "The lowest plasmon is taken as the first energy at which ε₁ rises through zero with an ε₂ under 2, or under 5 if that zero is sharp. The strongest peak of energy loss can lie far higher. Over 8 eV ε₁ often grazes zero, so the plasmon can be many eV wide, and another zero could have counted. Its energy hasn't been tested against measurement."], "structure": {"cell": {"a": 4.06, "c": 12.19}, "sites": [["Y", "2g", 0, 0, 0.3325], ["Zr", "1a", 0, 0, 0], ["Pd", "1c", 0.5, 0.5, 0], ["Pd", "2e", 0, 0.5, 0.5], ["Pd", "2h", 0.5, 0.5, 0.3293], ["Pd", "4i", 0, 0.5, 0.1586]], "relaxed_in": "r²SCAN", "starting_structure": "a calculated one from the Alexandria database"}, "values": {"unscreened_plasma_energy_of_free_electrons_eV": 4.11, "polarisation_of_plasmon_and_onset": "none, as they are those of the mean ε", "lowest_plasmon_eV": 9.37, "interband_onset_eV": null, "reflectance_percent": {"450 nm": 59, "550 nm": 58, "633 nm": 55, "650 nm": 54}, "permittivity_at_633_nm": {"ε1": 27, "ε2": 27}, "interband_ε2": {"0.5 eV": 9.8, "0.75 eV": 3.1, "1 eV": 5.4, "1.25 eV": 5.6, "1.5 eV": 5.1, "2 eV": 29, "3 eV": 21, "5 eV": 9.5}, "colour_CIELAB": {"L*": 81, "a*": -1, "b*": -1, "C*": 2}, "sunlight_absorbed_by_an_opaque_piece_percent": 49, "daylight_through_a_10_nm_film_percent": 12, "width_of_hyperbolic_range_eV": 0.0, "absorption_of_a_small_sphere_in_water_um2_per_um3": {"400 to 700 nm": 8.1, "700 to 1350 nm": 2.8}, "mean_interband_ε2_from_800_to_2500_nm": 5.3}, "ground_state": {"method": "r²SCAN", "program": "dft", "energy_above_hull_meV_per_atom": 0, "magnetic_order": "none"}, "notes_on_the_results": {"notes": ["The free electrons' plasma energy is 4.11 eV (4.1 across c and 4.2 along c). The mean ε₁ first rises through zero at 0.87 eV, but with an ε₂ of 5.2 that is too damped to count as a plasmon. The lowest zero that is sharp, or has little loss, is the plasmon at 9.37 eV. By axis, the lowest plasmons are: none under 8 eV (a zero at 0.87 eV is too damped) across c and 0.86 eV along c.", "Up to 8 eV, the mean ε₂ of the transitions between bands has local peaks of 9.6 at 1.1 eV and 34 at 2.2 eV. It is already over 1 at 0.3 eV, the lowest energy that is looked at, so no onset is given. A clear window, in which it stays under 1 just above the plasmon, is looked for only where the plasmon lies under 5 eV.", "Between 0.5 and 5 eV, a small sphere of it in water absorbs with its most prominent peak at 0.83 eV, where its cross-section for each volume is 16 μm² per μm³ and ε is −2.0 + 4.8i for the polarisation that absorbs most. By 5 eV that cross-section has risen further, to 56. The sphere's plasmon needs ε₁ near −3.5 and a small ε₂.", "From 2.63 eV to 2.91 eV, ε₁ is negative for one polarisation and positive for another. But to count as hyperbolic it has to be larger in size than ε₂ in both, and no such range is 0.05 eV wide. Within that stretch it comes nearest at 2.76 eV, where ε is −3.7 + 27i across c and 3.3 + 24i along c."]}, "run_times": {"this_property": ["r²SCAN single point with independent-particle optics (12 atoms, 288 k-points, 219 bands, k·p interpolation between the k-points): 2.1 min on 4 vCPUs (AMD EPYC)."]}}